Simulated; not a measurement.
{"film": "amorphous InGaZnO₄ (cooled at 270 K/ps)", "defect": "an added water molecule", "series": "Water molecules in amorphous InGaZnO₄ (cooled at 270 K/ps), from site to site", "method": "Plane-wave PAW DFT in our DFT code, at the one k-point (¼, ¼, ¼) and at the film's own fixed lattice. r²SCAN found the structures, with the middle of a smooth cutoff at 330 eV in the searches and then at 540 eV. HSE06, DD-PBE0 and HISS are single points at those structures, at 510 eV. DD-PBE0 has 1/ε∞ = 0.279 of exact exchange, by the film's calculated ε∞, and HISS is a double range-separated hybrid. An even number of electrons was relaxed without spin, and then tested for a lower magnetic state in r²SCAN, but not in the hybrids. \"HSE06, relaxed\" is no single point, but has each structure converged again in HSE06. At each charge DFT relaxed starting structures about the site. Where a first round of those gave a form of the wanted sort, with an even number of electrons, a learned potential proposed more. The lowest form of that sort was taken, which needn't be the lowest in the cell. Where hops were searched, it then settled, step by step, into any lower minimum that it reaches with its charge kept, either over less than 0.2 eV or, if that minimum is no hop away, by a way no higher than its lowest hop. The film wasn't annealed about it. Only the neutral molecule was searched, whole or split into two hydroxyls. For those, each H in turn was also tried on every O within 6 Å of the chosen one, so they needn't be neighbours. The first starts lay within about 3.5 Å of the chosen O, and were followed wherever they relaxed to. No dispersion correction was added, which would lower a molecule's energy in the film. Its turning and rattling are treated as harmonic vibrations, which is crude in a wide void. A formation energy counts from the free molecule at rest. The edges are from a 2×2×2 mesh through Γ. Electrons that spread over more than a quarter of the atoms are the band's, and give no value. Atoms' charges and spins, lengths and harmonic wavenumbers are r²SCAN's, the last with all but the defect's own atoms held. A free energy adds the ideal gases, those atoms' modes and an O₂'s spin states, less the chosen O's three modes for each O of the film that those atoms include or replace, and no other change in the film's vibrations or edges. To see whether the glass itself had relaxed, each of r²SCAN's forms was undone and relaxed, which can miss a gain. A form one hop away wasn't, and may include one. It's the end of a hop that was recorded, and others may end lower. In, Ga and Zn count as bonded to O, F or N within 2.65, 2.35 and 2.5 Å, and to Cl within 0.35 more. Two anions are bonded within 2.1 Å, or 2.3 with Cl. A metal's count of O leaves out an added O₂. Its bond to O is broken or made if it passes that length by 0.15 Å on both sides. Coordinates are in Å from the middle of the defect's anions, or from the O that has most of a lone hole, as are a form's distances to the chosen site and to other forms. The film's change leaves out any atom that is added or taken out, with its bonds.", "film's_making": "The film is modelled by 8 cubic, periodic and stoichiometric cells of 168 atoms, with no surface and no hydrogen of their own. A learned potential cooled each from a melt, at 270 K/ps from 1,900 to 700 K, at no pressure. r²SCAN relaxed the cells to zero pressure, though a cube keeps a shear stress of about 1 GPa, and aged them: it put a vacancy (neutral, and +2) or a proton at each O, or a hydride beside each metal atom, relaxed, undid that and relaxed again, and kept any form that was over 0.04 eV lower with no O–O or metal–metal bond. A wider search can still find lower ones. A sputtered or ALD film isn't made so, and its structure may differ.", "known_errors": "At 30 sites of ten such defects in three compositions, r²SCAN's search was repeated with up to twice the starts and other random shakes. Of their 55 forms, 51 kept their energy within 0.05 eV. The other four differed by 0.3 to 0.5 eV (20 to 35% of r²SCAN's mean gap), two each way, so a search can miss a lower form. In cells four times as large, relaxed again in r²SCAN at the lower cutoff and with no new search, 55 formation energies moved by 0.13 eV, and 39 levels by 0.12 (root mean squares; both about 9% of that gap). Those of charged added O, of two holes and of two trapped electrons moved by up to 0.5. At the same structures, 16 r²SCAN levels differed in VASP by 0.04 eV, and 47 formation energies by 0.08 (root mean squares; 3 and 6% of that gap).", "lab_check": "No energy or level of this defect in an amorphous film was compared with a measurement, so those and their trends with composition are unchecked. In crystals, the enthalpies of making Zn(OH)₂, GaOOH and In(OH)₃ from their metals' oxides and water vapour were compared with measured ones, at 298 K and with r²SCAN's harmonic modes. HSE06's were 20% off (0.14 eV for each H₂O; a root mean square), within our bar of 0.2 eV, DD-PBE0's 19%, HISS's 18% and r²SCAN's 6%. HSE06's changes between metals were off by 97% of the measured changes (0.2 eV), which misses our bar of 50%, mostly as it binds GaOOH's water too weakly. The other hybrids' were about as far off, and r²SCAN's by 25%.", "cell": {"atoms": "In24 Ga24 Zn24 O96", "side_Å": 13.01, "film's_density_g/cm³": 5.75}, "site": "cell 3, site 101, an O that was chosen beside its cell's widest void", "cell's_gap_eV": {"r²SCAN": 1.24, "HSE06": 2.32, "DD-PBE0": 3.29, "HISS": 3.19, "HSE06, relaxed": 2.4}, "charges": [{"charge": "0", "starting_structures": "169", "it_is": "two hydroxyls", "its_anions": [{"atom": "O", "its_metals_(and_how_many_O_each_has)": "Ga at 1.88 Å (4 O), In at 2.14 Å (6 O)", "Bader_charge_e": -1.3}, {"atom": "O", "its_metals_(and_how_many_O_each_has)": "Ga at 1.90 Å (4 O), In at 2.24 Å (5 O)", "Bader_charge_e": -1.27}], "hydrogen": [{"nearest_O_Å": 0.969, "next_O_Å": 2.18, "between_those_O_Å": 3.0, "nearest_O's_metals": "Ga at 1.90 Å (4 O), In at 2.24 Å (5 O)", "other_H_Å": 6.079, "Bader_charge_e": 0.6}, {"nearest_O_Å": 1.031, "next_O_Å": 1.52, "between_those_O_Å": 2.54, "nearest_O's_metals": "Ga at 1.88 Å (4 O), In at 2.14 Å (6 O)", "other_H_Å": 6.079, "Bader_charge_e": 0.64}], "from_the_chosen_site_Å": 4.62, "film's_change": {"furthest_move": "Ga by 1.23 Å", "move_over_0.5_Å": "1 Ga, 5 O, 2 Zn and 1 In", "bonds_broken": "2 In–O, 2 Ga–O and 3 Zn–O", "bonds_made": "1 In–O and 4 Zn–O"}, "atoms_within_3.5_Å_xyz": "O -0.50 -0.49 -0.62; Ga 0.89 0.62 -1.05; Ga -1.70 0.09 0.67; O -0.61 -0.05 2.18; O 2.02 0.97 0.38; Zn 0.93 1.13 1.99; O 0.03 2.18 -1.58; Zn -1.64 -0.97 -2.13; H -1.69 2.29 -0.25; O 2.00 -1.96 -0.61; O -1.99 1.96 0.61; O 2.15 0.15 -2.36; H 2.03 -2.49 0.27; O -2.58 0.67 -2.09; O -3.30 -0.79 0.73", "its_own_atoms'_wavenumbers_cm⁻¹": [3687, 2470, 1327, 1039, 1009, 537, 508, 471, 412, 330, 267, 170], "formation_energy_eV": {"r²SCAN": -1.48, "HSE06": -1.22, "DD-PBE0": -1.24, "HISS": -1.32, "HSE06, relaxed": -1.23}, "to_add_for_a_free_energy_eV": {"against": "0.01 bar of H₂O"}, "lowest_form_of_the_other_sort": {"it_is": "a whole molecule", "its_anions": [{"atom": "O", "its_metals_(and_how_many_O_each_has)": "In at 2.30 Å (6 O)", "Bader_charge_e": -1.26}], "hydrogen": [{"nearest_O_Å": 1.006, "next_O_Å": 1.69, "between_those_O_Å": 2.58, "nearest_O's_metals": "In at 2.30 Å (6 O)", "other_H_Å": 1.636, "Bader_charge_e": 0.64}, {"nearest_O_Å": 0.977, "next_O_Å": 2.08, "between_those_O_Å": 3.05, "nearest_O's_metals": "In at 2.30 Å (6 O)", "other_H_Å": 1.636, "Bader_charge_e": 0.62}], "from_the_chosen_site_Å": 3.2, "film's_change": {"furthest_move": "O by 0.30 Å"}, "its_own_atoms'_wavenumbers_cm⁻¹": [3523, 2963, 1538, 975, 770, 623, 284, 203, 145], "formation_energy_eV": {"r²SCAN": -1.07, "HSE06": -0.79, "DD-PBE0": -0.8, "HISS": -0.86, "HSE06, relaxed": -0.79}, "to_add_for_a_free_energy_eV": {"against": "0.01 bar of H₂O", "100 °C": 0.82}}}], "two_hydroxyls_over_the_whole_molecule_eV": {"r²SCAN": -0.41, "HSE06": -0.43, "DD-PBE0": -0.44, "HISS": -0.46, "HSE06, relaxed": -0.44}, "repeats": [{"method": "r²SCAN in VASP 6.6.1, with its usual PAW potentials (In_d, Ga_d, Zn, O and H), at 600 eV and at the same k-point and structures. Where a filled level lies within 0.5 eV of the conduction edge, the lower of a singlet and a triplet is taken. A charged cell's PBEsol start warns of BRMIX, as it begins from neutral atoms. The gases, the alignment, the gap and the edge are VASP's own, the last two from a run at Γ alone.", "cell's_gap_eV": 1.19, "formation_energy_by_charge_eV": {"0": -1.55}}], "notes": ["At charge 0, the film doesn't go back once the defect is undone, but in r²SCAN stays 0.20 eV over where it began."], "note_on_the_runs": "A run of rough relaxations has up to four, with the time of all and the steps of the longest.", "run_times": ["rough r²SCAN relaxations of a search, in our DFT code, 47 runs (168 to 171 atoms): 78 to 2,130 s each on 4 vCPUs (AMD EPYC, Intel Xeon).", "relaxations with a learned potential, and not DFT (171 atoms): 6 s on one shared H100.", "r²SCAN relaxation and single point, in our DFT code, 4 runs (168 to 171 atoms): 171 to 244 s each on 8 vCPUs (AMD EPYC, Intel Xeon).", "single points in HSE06, DD-PBE0, HISS, with the search for lower states, in our DFT code, 2 runs (171 atoms): 41 to 43 s each on one H100.", "HSE06 relaxation and single point, in our DFT code, 2 runs (171 atoms): 25 to 35 s each on one H100.", "r²SCAN force constants by finite differences, in our DFT code, 3 runs (168 to 171 atoms): 227 to 1,979 s each on 8 vCPUs (AMD EPYC, Intel Xeon).", "the molecule H₂O in each method, with its modes, in our DFT code (3 atoms): 603 s on 8 vCPUs (Intel Xeon).", "rough r²SCAN relaxations of a search, in our DFT code (168 atoms): 48 s on 8 vCPUs (AMD EPYC).", "single points in HSE06, DD-PBE0, HISS, with the search for lower states, in our DFT code (168 atoms): 41 s on one H200.", "HSE06 relaxation and single point, in our DFT code (168 atoms): 22 s on one H200.", "single points in r²SCAN, HSE06, DD-PBE0, HISS, with the search for lower states, in our DFT code (168 atoms): 120 s on one H200.", "single points in HSE06, with the search for lower states, in our DFT code (168 atoms): 39 s on one H200."]}